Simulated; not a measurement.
{"formula": "Sc5Co4Rh", "space_group": "P4/mmm", "property": "altermagnetism and spin splitting", "method": {"name": "r²SCAN", "program": "dft", "known_error": "Its classing of a given order agreed with a second analysis for all 137 antiferromagnets in our tests, so it is as sure as the calculated order and structure."}, "notes": ["The remaining notes are on the crystal's structure and ground state.", "r²SCAN puts the magnetic metals Cr, Fe and Co too low in energy beside many of their compounds, so one that has been made can seem unstable, most of all where that element is among its competing phases.", "r²SCAN can give a metal moments that are too large, or that the real one lacks, and can choose the wrong order."], "caution": "The crystal's structure or ground state is in some doubt; see the notes after the results.", "values": {"is_altermagnet": false, "largest_spin_moment_within_a_sphere_μB": 1.22}, "structure": {"cell": {"a": 3.173, "c": 15.578}, "sites": [["Sc", "1a", 0, 0, 0], ["Sc", "2g", 0, 0, 0.1981], ["Sc", "2g", 0, 0, 0.3958], ["Co", "2h", 0.5, 0.5, 0.099], ["Co", "2h", 0.5, 0.5, 0.2972], ["Rh", "1d", 0.5, 0.5, 0.5]], "relaxed_in": "r²SCAN", "starting_structure": "a calculated one from the Alexandria database"}, "ground_state": {"method": "r²SCAN", "program": "dft", "energy_above_hull_meV_per_atom": 1, "magnetic_order": "antiferromagnetic"}, "notes_on_the_results": {"notes": ["In the calculated order, spins are opposed in all of the Co1–Co1 pairs at 3.09 Å and in all of the Co1–Co2 pairs at 3.09 Å. An element's sites are numbered as they come in the structure. The real crystal's pattern can be another.", "It isn't an altermagnet, since an inversion takes one spin's atoms to the other's, which makes the two spins' bands the same at every k-point. None of the orders that were searched is one.", "The remaining notes are on the crystal's structure and ground state.", "Against the structure on which the magnetic orders were first compared, the lowest one's relaxation strains the crystal by up to 1.6%."]}}